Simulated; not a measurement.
{"formula": "Bi2OF4", "space_group": "C2/c", "property": "Seebeck coefficient against doping and temperature", "of": {"carriers": "holes"}, "method": {"name": "Boltzmann equation at a constant relaxation time, on r²SCAN's bands with spin–orbit coupling", "program": "The DFT code and BoltzTraP2 26.3.1", "known_error": "In our only tests with gaps over 1 eV in r²SCAN, on three oxides and TiCoSb, whose gaps reach 2.2 eV, it fell short of all 14 measured coefficients, typically by a third."}, "notes": ["BoltzTraP2 interpolated the bands from 187 k-points that symmetry leaves distinct, and misses further points near the edges by about 1 meV.", "Each mass is that of one parabolic band with as many holes and the same conductivity or Seebeck coefficient.", "The values without an axis are for grains of all orientations side by side. In so low a symmetry the axes are the conductivity's principal ones, which are found anew at each doping and temperature.", "While one sign of carrier conducts, the coefficient depends on how the relaxation time changes with energy, and not on its length. The second set of values has scattering in proportion to the density of states, which in doped crystals missed measurements by more, nearly always falling short, and sometimes had the wrong sign.", "Doping only moves the Fermi level in the static crystal's bands, which is crude at 10²¹ per cm³. Phonon drag and polarons are left out, and whether the crystal can be so doped or so heated isn't calculated.", "The remaining notes are on the crystal's structure and ground state.", "With spin–orbit coupling a gap in r²SCAN is usually too narrow, so it needn't be nearer the real one than the gap without."], "caution": "Some of these results are doubtful; see the notes after them.", "values": {"net_doping_per_cm3": [1e+18, 1e+19, 1e+20, 1e+21], "seebeck_coefficient_microvolt_per_K": {"300 K": [701, 503, 305, 114], "600 K": [762, 564, 366, 170], "900 K": [802, 603, 405, 208]}, "seebeck_coefficient_with_scattering_by_density_of_states_microvolt_per_K": {"300 K": [678, 479, 283, 94], "600 K": [733, 535, 336, 137], "900 K": [768, 570, 372, 173]}, "seebeck_coefficient_by_axis_microvolt_per_K": {"best conducting": {"300 K": [701, 503, 304, 111], "600 K": [756, 558, 359, 161], "900 K": [790, 592, 393, 195]}, "second": {"300 K": [705, 507, 309, 119], "600 K": [775, 576, 378, 185], "900 K": [822, 623, 425, 231]}, "third": {"300 K": [689, 491, 296, 133], "600 K": [792, 594, 396, 208], "900 K": [843, 644, 446, 252]}}, "conductivity_over_relaxation_time_1e18_per_ohm_m_s": {"300 K": [0.0079, 0.079, 0.78, 7.1], "600 K": [0.0062, 0.062, 0.61, 5.5], "900 K": [0.0047, 0.046, 0.46, 4.2]}, "conductivity_over_relaxation_time_by_axis_1e18_per_ohm_m_s": {"best conducting": {"300 K": [0.017, 0.17, 1.7, 16], "600 K": [0.013, 0.13, 1.3, 12], "900 K": [0.0096, 0.096, 0.95, 8.5]}, "second": {"300 K": [0.005, 0.05, 0.49, 4.6], "600 K": [0.0041, 0.041, 0.41, 3.8], "900 K": [0.0034, 0.034, 0.33, 3.1]}, "third": {"300 K": [0.0013, 0.013, 0.13, 1.1], "600 K": [0.0011, 0.011, 0.11, 1.1], "900 K": [0.001, 0.01, 0.1, 0.99]}}, "fermi_level_below_the_valence_band_top_eV": {"300 K": [-0.15, -0.1, -0.03, 0.05], "600 K": [-0.36, -0.24, -0.12, 0.02], "900 K": [-0.59, -0.41, -0.23, -0.04]}, "conductivity_mass_in_electron_masses": {"300 K": [3.6, 3.6, 3.6, 3.9], "600 K": [4.6, 4.6, 4.6, 5.1], "900 K": [6.1, 6.1, 6.1, 6.7]}, "seebeck_mass_in_electron_masses": {"300 K": [5.0, 5.0, 4.9, 4.2], "600 K": [4.0, 4.0, 4.0, 3.7], "900 K": [3.6, 3.6, 3.6, 3.4]}, "highest_power_factor_over_relaxation_time_1e10_W_per_m_K2_s": {"300 K": 11, "600 K": 16, "900 K": 18}, "doping_at_that_power_factor_per_cm3": {"300 K": 5e+20, "600 K": 8e+20, "900 K": 1e+21}, "seebeck_coefficient_at_that_power_factor_microvolt_per_K": {"300 K": 172, "600 K": 186, "900 K": 208}, "gap_of_these_bands_eV": 4.13}, "structure": {"cell": {"a": 13.236, "b": 5.98, "c": 5.488, "beta": 115.07}, "sites": [["Bi", "8f", 0.1086, 0.2186, 0.1437], ["O", "4e", 0, 0.9817, 0.25], ["F", "8f", 0.0765, 0.3597, 0.5109], ["F", "8f", 0.2246, -0.013, 1.0075]], "relaxed_in": "r²SCAN", "starting_structure": "a calculated one from the Materials Project"}, "ground_state": {"method": "r²SCAN", "program": "dft", "energy_above_hull_meV_per_atom": 0, "magnetic_order": "none"}, "notes_on_the_results": {"notes": ["The bands have a gap of 4.13 eV, against a gap of 4.88 eV without spin–orbit coupling.", "Within 0.3 eV of their top, the valence bands have maxima at the zone-boundary point k = (0.5, 0.5, 0) (one valley), at the zone-boundary point k = (1, 0, −0.5) (one valley, 0.20 eV lower) and at the zone-boundary point k = (0, 0, 0.5) (one valley, 0.22 eV lower). Here k is in the reciprocal axes of the conventional cell. Valleys with a barrier of under 15 meV between them count as one.", "The highest power factor is sought among the dopings of 10¹⁷ to 10²¹ per cm³ that give the coefficient the carriers' own sign, and leave the Fermi level within 0.5 eV of the gap. At 900 K it is still rising at one of those limits.", "The remaining notes are on the crystal's structure and ground state.", "The crystal's relaxation moved far from the starting structure.", "Without spin–orbit coupling, a wide gap in r²SCAN of an oxide of Bi is typically within about 10% of the measured edge of absorption."]}, "run_times": {"this_property": ["r²SCAN+SOC single point with band energies, 2 runs (14 atoms, 48 k-points): 22 s (bands at 58 k-points) and 32 s (bands at 157 k-points) on 16 vCPUs (AMD EPYC).", "BoltzTraP2, band interpolation and Boltzmann transport (14 atoms, 10 bands, 187 irreducible k-points): 7 s on 4 vCPUs (AMD EPYC).", "BoltzTraP2, band interpolation and search for valleys (14 atoms, 10 bands, 187 irreducible k-points): 3 s on 4 vCPUs (AMD EPYC).", "Together these used 15 vCPU-minutes."]}}